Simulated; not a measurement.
{"formula": "Tl3PaV2Se6", "space_group": "C2/m", "property": "band gap", "method": {"name": "HSE06, without phonons or spin–orbit coupling, but for the values that name the coupling", "program": "dft", "known_error": "In our tests on 44 magnetic insulators of 3d metals, HSE06 missed the measured gap, mostly an edge of absorption, by 0.7 eV on average, and was usually too wide."}, "notes": ["Whether the gap is direct is judged in the zone of the magnetic cell, which is twice as large as the crystal's primitive cell and folds its bands.", "HSE06 can open a false gap in a magnetic chalcogenide, pnictide or intermetallic compound of V, Cr, Fe, Co or Ni that is really a metal, or make a real gap far too wide: in one of our tests three times the measured one.", "That is with the moments along c, and is only an estimate, since a magnet's band edges may be other states in the two methods.", "The remaining notes are on the crystal's structure and ground state.", "Few compounds of Pa have been made, so a missing competing phase is likelier than usual.", "r²SCAN+rVV10 can choose the wrong magnetic order, or give one to a crystal that really has none."], "caution": "The crystal's structure or ground state is in some doubt; see the notes after the results.", "structure": {"cell": {"a": 6.667, "b": 11.619, "c": 8.145, "beta": 106.13}, "sites": [["Tl", "2a", 0, 0, 0], ["Tl", "4g", 0, 0.339, 0], ["Pa", "2d", 0, 0.5, 0.5], ["V", "4h", 0, 0.1695, 0.5], ["Se", "4i", 0.2147, 0, 0.6907], ["Se", "8j", 0.2397, 0.3271, 0.6983]], "relaxed_in": "r²SCAN+rVV10", "starting_structure": "a calculated one from the Alexandria database"}, "values": {"band_gap_eV": 1.37, "gap_type": "indirect", "least_direct_gap_eV": 1.44, "band_gap_with_spin_orbit_eV": 1.28}, "ground_state": {"method": "r²SCAN+rVV10", "program": "dft", "energy_above_hull_meV_per_atom": 0, "band_gap_eV": 0.61, "band_gap_with_spin_orbit_eV": 0.52, "magnetic_order": "antiferromagnetic"}, "notes_on_the_results": {"notes": ["The gap with spin–orbit coupling is HSE06's, less the 0.09 eV that the coupling takes from the gap in r²SCAN+rVV10 on this structure.", "The coupling changes the ground state's gap by at most a third, and on average narrows its direct gaps by under a third of the least one, so the bands are taken not to be inverted by it.", "The remaining notes are on the crystal's structure and ground state.", "The ground state's band edges weren't searched for again with spin–orbit coupling, so its gap with that may be too wide."]}, "run_times": {"this_property": ["HSE06 single point with band energies (24 atoms, 12 k-points, bands at 4 k-points, spin-polarised): 8.9 min on 32 vCPUs (Intel Xeon)."]}}